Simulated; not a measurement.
{"formula": "Sr2Cu3As4", "space_group": "P-4m2", "property": "relaxed structure and formation energy", "method": {"name": "r²SCAN", "program": "dft", "known_error": "On compounds other than oxides and halides in our tests, it missed measured formation enthalpies by 0.06 eV per atom and volumes by 1.6% on average. Its competing phases and elements may have used any of our builds. Put on one zero, their energies agreed within 0.13 meV per atom in nine of ten, but about one magnetic run in fifty ended in another state."}, "notes": ["A learned potential took the relaxation's first steps, and DFT finished it. No distortion of lower symmetry was looked for, except any that an order of spins or orbitals brings, so the crystal may be unstable against one.", "The hull is built from a list of measured and predicted phases of these elements, in the same method. Most of those were relaxed by a learned potential and then loosely by DFT, which in a few left the potential's cell as it was.", "In our tests the cohesive energies of 22 transition metals missed by 0.4 eV per atom on average, and a compound carries its elements' errors in proportion.", "The states at the Fermi level are averaged over about 0.1 eV.", "A label such as Cu1 counts that element's sites, in the structure's order.", "The formation energy is relative to fcc Sr (ferromagnetic in r²SCAN, unlike the real metal; the moments lower that metal by about 8 meV per Sr atom), fcc Cu and black As (not its usual form).", "Our list of phases has no other structure of this formula, so none was compared."], "values": {"formation_energy_eV_per_atom": -0.651, "energy_above_hull_meV_per_atom": 13, "cohesive_energy_eV_per_atom": 3.62, "band_gap_eV": 0.0, "states_at_fermi_level_per_eV_per_atom": 0.18, "unenhanced_sommerfeld_coefficient_mJ_per_K2_per_mol_of_atoms": 0.43, "density_g_per_cm3": 6.09, "volume_Å3_per_atom": 20.17, "magnetic_order": "none", "dimensions_of_bonding": 3, "is_polar": false, "nearest_neighbours_Å": {"Cu–As": 2.45, "Sr–Cu": 3.18}, "neighbours": {"Sr": "6 Cu (2 at 3.18 and 4 at 3.41 Å) and 9 As (4 at 3.21, 4 at 3.30 and 1 at 3.60 Å) [1 more As at 3.96 Å]", "Cu1": "4 As at 2.48 Å, 4 Cu at 3.00 Å and 4 Sr at 3.41 Å [CuAs₄ tetrahedron, angles 106 to 117°]", "Cu2": "4 As at 2.48 Å, 4 Cu at 3.00 Å and 4 Sr at 3.41 Å [CuAs₄ tetrahedron, angles 106 to 117°]", "Cu3": "4 As at 2.45 Å and 4 Sr at 3.18 Å [CuAs₄ tetrahedron, angles 105 to 120°]", "As1": "2 Cu at 2.45 Å, 1 As at 2.53 Å and 5 Sr (4 at 3.21 and 1 at 3.60 Å)", "As2": "4 Cu at 2.48 Å, 1 As at 2.53 Å and 4 Sr at 3.30 Å"}, "lowest_mixture_of_other_formulas": [{"formula": "SrCu2As2", "space_group": "P4/nmm", "share_of_atoms": 0.741, "formation_energy_eV_per_atom": -0.609, "structure_is_by_analogy": true}, {"formula": "SrAs3", "space_group": "C2/m", "share_of_atoms": 0.148, "formation_energy_eV_per_atom": -0.731, "structure_is_from": "the Materials Project"}, {"formula": "SrCuAs", "space_group": "P6_3/mmc", "share_of_atoms": 0.111, "formation_energy_eV_per_atom": -0.944, "structure_is_from": "the Materials Project"}], "energy_above_that_mixture_meV_per_atom": 13}, "structure": {"cell": {"a": 4.241, "c": 10.093}, "sites": [["Sr", "2g", 0, 0.5, 0.2646], ["Cu", "1a", 0, 0, 0], ["Cu", "1b", 0.5, 0.5, 0], ["Cu", "1c", 0.5, 0.5, 0.5], ["As", "2g", 0, 0.5, 0.6218], ["As", "2g", 0, 0.5, 0.8721]], "relaxed_in": "r²SCAN", "before_relaxation": {"source": "a calculated one, made by putting other elements into a structure from the Materials Project or the Crystallography Open Database and relaxing it with the learned potential PET-OMat", "space_group": "P-4m2", "cell": {"a": 4.248, "c": 10.282}, "sites": [["Sr", "2g", 0, 0.5, 0.2632], ["Cu", "1a", 0, 0, 0], ["Cu", "1b", 0.5, 0.5, 0], ["Cu", "1c", 0.5, 0.5, 0.5], ["As", "2g", 0, 0.5, 0.6215], ["As", "2g", 0, 0.5, 0.8719]]}}, "notes_on_the_results": {"notes": ["Through its 9 As, Sr shares faces with 4 Sr and 2 Cu, edges with 8 Sr and 4 Cu, and corners with 12 Cu. Through their 4 As, Cu1 and Cu2 each share edges with 4 Sr and 4 Cu, and corners with 8 Sr and 4 Cu (Cu–As–Cu 117°). Through its 4 As, Cu3 shares faces with 4 Sr, and corners with 8 Sr and 4 Cu (Cu–As–Cu 120°).", "No lower state came from starting with parallel spins."]}, "run_times": {"relaxation_and_ground_state": ["r²SCAN single point, 5 runs (9 atoms): from 11 s (196 k-points, light settings) to 23 s (196 k-points, spin-polarised, light settings) on 4 vCPUs (AMD EPYC), summing to 88 s.", "r²SCAN relaxation (9 atoms, 200 k-points, 5 steps): 27 s on 4 vCPUs (AMD EPYC).", "r²SCAN single point with band energies (9 atoms, 256 k-points, bands at 126 k-points): 15 s on 16 vCPUs (AMD EPYC).", "Together these used 12 vCPU-minutes."]}}